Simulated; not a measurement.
{"material": "Pt₃Sn with Zn on 6 of 15 Pt sites", "family": "alloyed compounds of solder joints and wire bonds", "design": {"compound": "Pt3Sn", "pad_additive": "Zn", "pad_percent": 40, "solder_additive": "none", "solder_percent": 50}, "formula": "Pt9Zn6Sn5", "started_from": "a measured structure of the plain compound (Ellner, Journal of the Less-Common Metals 78, 21, 1981; Crystallography Open Database 1523555)", "space_group_of_that_start": "Pm-3m", "method": "r²SCAN, at 0 K, with the cell and atoms relaxed and without spin–orbit coupling", "check_against_measurements": {"summary": "For plain compounds the change of volume passed its check against diffraction, where differences between two missed by 1.6 percentage points (root mean square, 106 crystals), or 2.1 for those of Fe and Co (19). So did an additive's effect on it in alloys without Fe or Co, missing by 0.8 in 10 series. The heat was compared with calorimetry on 52 crystals, and on 11 additions, whose effects it missed by 3.7 kJ for each mole of atoms, against a bar of 2.5, and the energy above rivals is unchecked.", "properties": {"change of volume": {"bar": "missed, with an error in an additive's effect of 1.01 percentage points in alloys with Fe or Co, the only ones that missed, against a bar of 1 and 1.7 for predicting no change", "least_change_taken_as_resolved": "2.2 percentage points"}, "heat of reaction": {"bar": "missed, with an error in a change of 11 kJ for each mole of atoms, against a bar of 8 and 27 for predicting no change", "least_change_taken_as_resolved": "11.1 kJ/mol of atoms"}}}, "warnings": "The compound is in the lowest of the ordered structures that were tried, which isn't always the one that is known, and it may form only when hot or under pressure. Most measured compounds of Cu, Ni, Fe and Co give out more heat than is calculated, so a positive heat needn't mean that one doesn't form. The rivals are the elements and a list of binary compounds, calculated in the same way, with no solid solutions or ternary compounds. Phonons aren't tested.", "volume_change_on_forming_from_the_solid_elements_percent": -4.19, "heat_of_formation_kJ_per_mole_of_atoms": -40.68, "energy_above_its_rivals_kJ_per_mole_of_atoms": 18.8, "rivals_lowest_mixture_by_shares_of_the_atoms": {"Pt7Zn12": 0.38, "PtSn": 0.5, "PtZn": 0.12}, "largest_move_of_an_atom_on_relaxing_angstrom": 1.71, "largest_strain_of_the_cells_shape_percent": 10.5, "passes_the_test_of_stability": false, "test_of_stability": "On relaxing, no atom moves by over 0.6 Å and the cell's shape strains by at most 12%. The crystal also lies at most 5 kJ for each mole of atoms above its rivals, or, if the compound without additives already lies above its own rivals, at most 5 kJ more than that.", "volume_cubic_angstrom_per_atom": 17.342, "density_g_per_cm3": 13.126, "structure_before_relaxing": {"cell_angstrom": [[5.7611, 0.0, 0.0], [0.0, 7.0559, 0.0], [-2.8806, -2.352, 8.3155]], "symbols": ["Pt", "Pt", "Pt", "Sn", "Pt", "Zn", "Pt", "Sn", "Pt", "Zn", "Pt", "Sn", "Zn", "Zn", "Zn", "Sn", "Pt", "Zn", "Pt", "Sn"], "fractional_positions": [[0.1, 0.9, 0.7], [0.2, 0.3, 0.9], [0.5, 0.0, 0.0], [0.0, 0.0, 0.0], [0.9, 0.1, 0.3], [0.0, 0.5, 0.5], [0.3, 0.2, 0.6], [0.8, 0.2, 0.6], [0.7, 0.3, 0.9], [0.8, 0.7, 0.1], [0.1, 0.4, 0.2], [0.6, 0.4, 0.2], [0.5, 0.5, 0.5], [0.6, 0.9, 0.7], [0.9, 0.6, 0.8], [0.4, 0.6, 0.8], [0.3, 0.7, 0.1], [0.4, 0.1, 0.3], [0.7, 0.8, 0.4], [0.2, 0.8, 0.4]]}, "structure_after_relaxing": {"cell_angstrom": [[5.9592, 0.0302, -0.4454], [0.0152, 6.868, -0.322], [-3.6005, -2.6829, 8.8681]], "symbols": ["Pt", "Pt", "Pt", "Sn", "Pt", "Zn", "Pt", "Sn", "Pt", "Zn", "Pt", "Sn", "Zn", "Zn", "Zn", "Sn", "Pt", "Zn", "Pt", "Sn"], "fractional_positions": [[0.01987, 0.816, 0.71074], [0.16777, 0.2836, 0.88722], [0.51922, -0.02769, -0.02747], [-0.02191, -0.016, -0.01891], [0.89475, 0.13724, 0.32751], [0.06963, 0.52559, 0.48266], [0.40771, 0.27588, 0.54823], [0.83742, 0.13236, 0.58503], [0.75617, 0.36147, 0.96785], [0.76742, 0.74625, 0.12097], [0.19213, 0.3404, 0.24235], [0.58017, 0.37314, 0.177], [0.59011, 0.5872, 0.52069], [0.40277, 1.07283, 0.72997], [0.85407, 0.53606, 0.79498], [0.36447, 0.55746, 0.80792], [0.18567, 0.66688, 0.11551], [0.44092, 0.02435, 0.24846], [0.73995, 0.75682, 0.3698], [0.23219, 0.85038, 0.40983]]}, "additives_sites": "One ordered arrangement, the lowest that the learned potential PET-MAD found on relaxing candidates. It also gave the starting volume.", "unused_percentage": "Where the design's additive is \"none\", nothing is added, and the percentage beside it has no effect.", "run_times": ["search of arrangements with the learned potential PET-MAD (20 atoms): 111 s on 16 vCPUs (AMD EPYC).", "r²SCAN relaxation of the cell, 2 runs (20 atoms): 1,540 to 3,781 s each on 16 vCPUs (AMD EPYC).", "r²SCAN bands in the DFT code (20 atoms): 257 s on 16 vCPUs (Intel Xeon)."]}